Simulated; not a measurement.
{"formula": "TbCu3Fe4O12", "space_group": "Im-3", "property": "magnetic ground state among collinear orders", "method": {"name": "r²SCAN+U (U = 2.5 eV on Fe)", "program": "our DFT code", "known_error": "On oxides and halides with a U in our tests, it told rightly whether a magnet has a net moment or is an antiferromagnet in 158 of 184, missed measured ordered moments by 0.3 μB on average, and gave an order to 10 of 11 that really have none. Its competing phases and elements may have used one too. Put on one zero, their energies agreed within 0.13 meV per atom in nine of ten, but about one magnetic run in fifty ended in another state."}, "notes": ["The moments are spins alone, and a site's is that within a sphere whose radius is about 0.4 of its atom's shortest bond.", "The measured crystal that matches it was made under high pressure, and may be only metastable at normal pressure.", "Tb is calculated as trivalent, with its 4f electrons held in the core, so their moment and levels are left out. Its PAW file is pslibrary's, regenerated with an added f projector that was set by agreement with VASP.", "r²SCAN binds monovalent Cu in oxides too weakly against divalent Cu and the metal, by about 0.1 eV for each Cu atom in our test against measurement. So it makes Cu₂O unstable against CuO and Cu, though the real one is stable. Tb's filled 4f level can really lie above the anions' bands, and narrow the gap greatly.", "In our tests on oxides, the gap in r²SCAN with a U missed measured ones by 0.5 eV on average, and was about as often too wide as too narrow."], "caution": "Some of these results are doubtful; see the notes after them.", "structure": {"cell": {"a": 7.367}, "sites": [["Tb", "2a", 0, 0, 0], ["Cu", "6b", 0, 0.5, 0.5], ["Fe", "8c", 0.25, 0.25, 0.25], ["O", "24g", 0, 0.1649, 0.3086]], "relaxed_in": "r²SCAN+U (U = 2.5 eV on Fe)", "starting_structure": "a measured one from the Crystallography Open Database"}, "values": {"magnetic_order_without_4f_moments": "antiferromagnetic", "kind_of_order_is_decided_in_this_method": true, "net_moment_without_4f_moments_μB_per_formula_unit": 0.0, "site_moments_without_4f_moments_μB": {"Fe": [3.9, -3.9]}, "list_of_orders": [{"order": "the ground state's order (spins opposed in all of the Fe–Fe pairs at 3.69 Å and none at 5.21 Å)", "energy_meV_per_magnetic_atom": -198}, {"order": "spins opposed in 2/3 of the Fe–Fe pairs at 3.69 Å and 2/3 at 5.21 Å", "energy_meV_per_magnetic_atom": -140}, {"order": "spins opposed in 1/3 of the Fe–Fe pairs at 3.69 Å and half at 5.21 Å", "energy_meV_per_magnetic_atom": -74}, {"order": "spins opposed in 1/3 of the Fe–Fe pairs at 3.69 Å and 2/3 at 5.21 Å", "energy_meV_per_magnetic_atom": -73}, {"order": "parallel spins", "energy_meV_per_magnetic_atom": 0}]}, "ground_state": {"method": "r²SCAN+U", "program": "our DFT code", "energy_above_hull_meV_per_atom": 19}, "notes_on_the_results": {"notes": ["By their coarse meshes of k-points, the list's energies can be several meV off.", "Spins are opposed in all of the Fe–Fe pairs at 3.68 Å and in none at 5.21 Å. The spins form alternating (111) layers, 2.1 Å apart.", "This is the lowest state found from nine collinear starts. The list's distances and energies, per Fe, are from rougher runs with fewer k-points, on the structure relaxed from parallel spins. With the two compared states relaxed and with the full k-points, this state lies 199 meV per Fe below parallel spins. The list leaves out the state without moments, which lies at +1920. In the list, the states at −73 and 0 are metals."]}}